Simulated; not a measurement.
{"formula": "Sc4AuS2", "space_group": "Cmcm", "property": "plasma frequency and Fermi velocity", "method": {"name": "r²SCAN", "program": "The DFT code and BoltzTraP2 26.3.1", "known_error": "In our tests on 28 metals, its plasma frequencies missed the measured ones by 13% in the median and were mostly too high, most of all in the magnets Fe and FeSn, at 1.7 and 2.6 times the measured."}, "notes": ["BoltzTraP2 interpolated the bands from 363 irreducible k-points. The sums over the Fermi surface are at 300 K, without spin–orbit coupling. The plasma frequency is Drude's, unscreened. All electrons are taken to have one mean free path λ, which isn't calculated. Correlations that make electrons heavier are left out."], "structure": {"cell": {"a": 3.63, "b": 12.026, "c": 12.653}, "sites": [["Sc", "4a", 0, 0, 0], ["Sc", "4c", 0, 0.4348, 0.25], ["Sc", "8f", 0, 0.2739, 0.6221], ["Au", "4c", 0, 0.1095, 0.25], ["S", "8f", 0, 0.3633, 0.0594]], "relaxed_in": "r²SCAN", "starting_structure": "a calculated one from the Alexandria database"}, "values": {"plasma_frequency_eV": 2.46, "rms_fermi_velocity_1e5_m_per_s": 3.24, "resistivity_times_mean_free_path_1e-16_ohm_m2": 28.9, "lowest_plasma_frequency_eV": 1.6, "highest_plasma_frequency_eV": 3.45, "resistivity_times_mean_free_path_along_best_axis_1e-16_ohm_m2": 16.5, "resistivity_times_mean_free_path_along_worst_axis_1e-16_ohm_m2": 57.8}, "ground_state": {"method": "r²SCAN", "program": "dft", "energy_above_hull_meV_per_atom": 12, "magnetic_order": "none"}, "notes_on_the_results": {"notes": ["The plasma frequency is 3.45 eV along a, 1.90 along c and 1.60 along b, with a root mean square of 2.46. On their own k-mesh, these sums have 0.43 states per eV and atom at the Fermi level.", "The resistivity times λ is 16.5 × 10⁻¹⁶ Ω m² along a, 38.6 along c and 57.8 along b, with a harmonic mean of 28.9."]}, "run_times": {"this_property": ["r²SCAN single point with band energies, 5 runs (14 atoms, 192 k-points): from 14 s (bands at 68 k-points) to 30 s (bands at 320 k-points) on 16 vCPUs (AMD EPYC), summing to 2.0 min.", "BoltzTraP2, band interpolation and Boltzmann transport, 3 runs (14 atoms, 8 bands): from 3 s (68 irreducible k-points) to 3 s (363 irreducible k-points) on 4 vCPUs (Intel Xeon), summing to 9 s.", "Together these used 32 vCPU-minutes."]}}